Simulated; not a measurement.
{"formula": "TaSi", "space_group": "Immm", "property": "plasma frequency and Fermi velocity", "method": {"name": "r²SCAN", "program": "The DFT code and BoltzTraP2 26.3.1", "known_error": "In our tests on 28 metals, its plasma frequencies missed the measured ones by 13% in the median and were mostly too high, most of all in the magnets Fe and FeSn, at 1.7 and 2.6 times the measured."}, "notes": ["BoltzTraP2 interpolated the bands from 10171 irreducible k-points. The sums over the Fermi surface are at 300 K, without spin–orbit coupling. The plasma frequency is Drude's, unscreened. All electrons are taken to have one mean free path λ, which isn't calculated. Correlations that make electrons heavier are left out."], "values": {"plasma_frequency_eV": 2.12, "rms_fermi_velocity_1e5_m_per_s": 4.62, "resistivity_times_mean_free_path_1e-16_ohm_m2": 53.4, "lowest_plasma_frequency_eV": 2.02, "highest_plasma_frequency_eV": 2.2, "resistivity_times_mean_free_path_along_best_axis_1e-16_ohm_m2": 49.9, "resistivity_times_mean_free_path_along_worst_axis_1e-16_ohm_m2": 59.3}, "structure": {"cell": {"a": 3.387, "b": 4.967, "c": 7.782}, "sites": [["Ta", "4i", 0, 0, 0.3034], ["Si", "4g", 0, 0.2393, 0]], "relaxed_in": "r²SCAN", "starting_structure": "a calculated one from the Alexandria database"}, "ground_state": {"method": "r²SCAN", "program": "dft", "energy_above_hull_meV_per_atom": 91, "magnetic_order": "none"}, "notes_on_the_results": {"notes": ["The plasma frequency is 2.20 eV along b, 2.14 along a and 2.02 along c, with a root mean square of 2.12. On their own k-mesh, these sums have 0.13 states per eV and atom at the Fermi level.", "The resistivity times λ is 49.9 × 10⁻¹⁶ Ω m² along b, 51.9 along a and 59.3 along c, with a harmonic mean of 53.4."]}, "run_times": {"this_property": ["r²SCAN single point with band energies, 6 runs (4 atoms, 675 k-points): from 9 s (bands at 188 k-points) to 14 s (bands at 320 k-points) on 4 vCPUs (AMD EPYC), summing to 67 s.", "r²SCAN single point with band energies, 6 runs (4 atoms, 675 k-points): from 9 s (bands at 1,782 k-points) to 19 s (bands at 3,390 k-points) on 16 vCPUs (AMD EPYC), summing to 86 s.", "BoltzTraP2, band interpolation and Boltzmann transport, 3 runs (4 atoms, 4 bands): from 7 s (188 irreducible k-points) to 13 s (1,269 irreducible k-points) on 4 vCPUs (AMD EPYC), summing to 28 s.", "BoltzTraP2, band interpolation and Boltzmann transport, 2 runs (4 atoms, 4 bands): 38 s (3,564 irreducible k-points) and 5.3 min (10,171 irreducible k-points) on 32 vCPUs.", "Together these used 3.6 vCPU-hours."]}}